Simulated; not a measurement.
{"formula": "K3TcO2(CN)4", "space_group": "P-1", "property": "electric field gradients and quadrupole couplings", "method": {"name": "r²SCAN", "program": "dft", "known_error": "In our tests on 74 crystals, 83 quadrupole couplings of various elements lay typically 10% from the measured ones, and within 25% four times in five, though small ones can be far off."}, "notes": ["The gradients are for atoms at rest. Vzz is the tensor's principal value of largest size. A coupling is the size of eQVzz/h, for the isotope's tabulated quadrupole moment Q (Stone, IAEA, INDC(NDS)-0833, 2021). A site's number counts its element's sites in the structure's order.", "The remaining notes are on the crystal's structure and ground state.", "The gap in r²SCAN is typically 20 to 30% too narrow, by our tests."], "structure": {"cell": {"a": 6.285, "b": 6.979, "c": 7.447, "alpha": 108.07, "beta": 109.95, "gamma": 104.39}, "sites": [["K", "1a", 0, 0, 0], ["K", "2i", 0.457, 0.6652, 0.3016], ["Tc", "1g", 0, 0.5, 0.5], ["C", "2i", 0.1003, 0.4012, 0.7493], ["C", "2i", 0.3267, 0.7939, 0.672], ["O", "2i", 0.1612, 0.366, 0.391], ["N", "2i", 0.1537, 0.3405, 0.8808], ["N", "2i", 0.4912, 0.0527, 0.2542]], "relaxed_in": "r²SCAN", "starting_structure": "a measured one from the Crystallography Open Database"}, "values": {"sites": {"K1": {"Vzz_1e21_V_per_m2": 1.61, "asymmetry": 0.11, "isotope": "39K", "quadrupole_coupling_size_MHz": 2.34, "highest_NQR_line_MHz": 1.17}, "K2": {"Vzz_1e21_V_per_m2": 0.99, "asymmetry": 0.67, "isotope": "39K", "quadrupole_coupling_size_MHz": 1.44, "highest_NQR_line_MHz": 0.77}, "Tc": {"Vzz_1e21_V_per_m2": -11.1, "asymmetry": 0.12, "isotope": "99Tc", "quadrupole_coupling_size_MHz": 34.6, "highest_NQR_line_MHz": 5.77}, "C1": {"Vzz_1e21_V_per_m2": -6.23, "asymmetry": 0.03}, "C2": {"Vzz_1e21_V_per_m2": -6.2, "asymmetry": 0.05}, "O": {"Vzz_1e21_V_per_m2": -7.4, "asymmetry": 0.03, "isotope": "17O", "quadrupole_coupling_size_MHz": 4.58, "highest_NQR_line_MHz": 1.37}, "N1": {"Vzz_1e21_V_per_m2": -8.12, "asymmetry": 0.25, "Vzz_axis": "towards a neighbouring C", "isotope": "14N", "quadrupole_coupling_size_MHz": 4.01, "highest_NQR_line_MHz": 3.26}, "N2": {"Vzz_1e21_V_per_m2": -8.03, "asymmetry": 0.21, "Vzz_axis": "towards a neighbouring C", "isotope": "14N", "quadrupole_coupling_size_MHz": 3.97, "highest_NQR_line_MHz": 3.19}}}, "ground_state": {"method": "r²SCAN", "program": "dft", "energy_above_hull_meV_per_atom": 194, "magnetic_order": "none"}, "notes_on_the_results": {"notes": ["By Löwdin's projections, N1's p orbital along the axis of Vzz holds 1.50 electrons, and the two across it 1.18 each on average; N2's p orbital along the axis of Vzz holds 1.50 electrons, and the two across it 1.18 each on average. These counts move charge from anions to cations, so they compare only between sites with like neighbours, and to about 0.03 electron. In our tests such counts followed large changes of a gradient, but not always those of about 10%."]}, "run_times": {"this_property": ["r²SCAN single point with electric field gradients (14 atoms, 150 k-points): 9 s on 16 vCPUs (AMD EPYC).", "r²SCAN single point (14 atoms, 150 k-points): 14 s on 16 vCPUs (AMD EPYC).", "Together these used 6.1 vCPU-minutes."]}}